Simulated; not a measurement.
{"formula": "Rb3Ag2CdCl9", "space_group": "P-3m1", "property": "optical response and colour of a metal", "method": {"name": "r²SCAN+rVV10", "program": "dft", "known_error": "In our tests on 21 metals, its reflectance near 633 nm missed the measured one by 4 percentage points in the median, but by 19 to 28 in copper, TiN and AuAl₂, and in an earlier test by 38 in VN."}, "notes": ["The spectrum is that of independent particles, without local fields or spin–orbit coupling. The free electrons' damping isn't calculated, but taken as 0.1 eV. The transitions between bands are smeared by 0.1 eV, and their lifetimes, which would smooth peaks and dips, are left out.", "A reflectance is a flat surface's at normal incidence, and the colour is that of its mirror reflection in daylight. They and ε are means over polarisations. The film is free-standing and has that mean ε, and the sunlight is AM1.5G. The sphere is far smaller than the wavelength, and a value for a range is a mean over photon energy. The dip is the lowest clear local minimum from 390 to 750 nm, and its place is only rough.", "The lowest plasmon is taken as the first energy at which ε₁ rises through zero with an ε₂ under 2, or under 5 if that zero is sharp. The strongest peak of energy loss can lie far higher."], "caution": "The crystal's structure or ground state is in some doubt; see the notes after the results.", "structure": {"cell": {"a": 7.201, "c": 8.831}, "sites": [["Rb", "1a", 0, 0, 0], ["Rb", "2d", "1/3", "2/3", 0.3353], ["Ag", "2d", "1/3", "2/3", 0.8392], ["Cd", "1b", 0, 0, 0.5], ["Cl", "3e", 0.5, 0, 0], ["Cl", "6i", 0.1675, 0.8325, 0.6695]], "relaxed_in": "r²SCAN+rVV10", "starting_structure": "a calculated one from the Alexandria database"}, "values": {"unscreened_plasma_energy_of_free_electrons_eV": 1.7, "least_unscreened_plasma_energy_over_polarisations_eV": 1.45, "polarisation_of_plasmon_and_onset": "across c", "lowest_plasmon_eV": 1.89, "interband_onset_eV": null, "width_of_clear_window_above_plasmon_eV": 3.14, "reflectance_percent": {"450 nm": 1, "550 nm": 3, "633 nm": 9, "650 nm": 17}, "permittivity_at_633_nm": {"ε1": 0.3, "ε2": 0.54}, "dip_in_reflectance": {"wavelength_nm": 460, "reflectance_percent": 1}, "interband_ε2": {"0.5 eV": 20, "0.75 eV": 13, "1 eV": 5.7, "1.25 eV": 2.3, "1.5 eV": 2.5, "2 eV": 0.48, "3 eV": 0.04, "5 eV": 1.0}, "colour_CIELAB": {"L*": 21, "a*": 13, "b*": 14, "C*": 20}, "sunlight_absorbed_by_an_opaque_piece_percent": 67, "daylight_through_a_10_nm_film_percent": 93, "width_of_hyperbolic_range_eV": 0.0, "absorption_of_a_small_sphere_in_water_um2_per_um3": {"400 to 700 nm": 5.8, "700 to 1350 nm": 34}, "mean_interband_ε2_from_800_to_2500_nm": 7.0}, "ground_state": {"method": "r²SCAN+rVV10", "program": "dft", "energy_above_hull_meV_per_atom": 28, "magnetic_order": "none"}, "notes_on_the_results": {"notes": ["The free electrons' plasma energy is 1.70 eV (1.8 across c and 1.4 along c). The plasmon is given for light polarised across c, where the crystal conducts best. With the transitions between bands, the lowest plasmon lies at 1.89 eV, where that polarisation's ε₁ rises through zero and ε₂, with the free electrons' part, is 0.50. By axis, the lowest plasmons are: 1.89 eV across c and 1.90 eV (a zero at 0.54 eV is too damped) along c.", "Up to 8 eV, the mean ε₂ of the transitions between bands has local peaks of 0.82 at 2.3 eV and 1.3 at 5.3 eV. For light polarised across c, the ε₂ of the transitions between bands is already over 1 at 0.3 eV, the lowest energy that is looked at, so no onset is given. But it falls under 1 higher up. Counting only energies below 5 eV, it stays there longest from 1.66 eV, and that stretch ends at 5.03 eV. It stays under 1 from the plasmon up to 5.03 eV, which is a clear window of 3.14 eV.", "Between 0.5 and 5 eV, a small sphere of it in water absorbs with its most prominent peak at 1.26 eV, where its cross-section for each volume is 61 μm² per μm³ and ε is −3.3 + 1.8i for the polarisation that absorbs most. The sphere's plasmon needs ε₁ near −3.5 and a small ε₂.", "From 0.55 eV to 0.78 eV, ε₁ is negative for one polarisation and positive for another. But to count as hyperbolic it has to be larger in size than ε₂ in both, and no such range is 0.05 eV wide. Within that stretch it comes nearest at 0.64 eV, where ε is −15 + 12i across c and 8.5 + 11i along c.", "The remaining notes are on the crystal's structure and ground state.", "The ground state's Fermi level lies about 0.5 eV below a gap of about 2.4 eV, with 2 holes between them for every 15 atoms.", "By the formula's charges, there are holes on its Ag or its anions, which r²SCAN+rVV10 may spread too far. So the real crystal may have moments or a gap, as most other salts with such holes do in our calculations."]}, "run_times": {"this_property": ["r²SCAN+rVV10 single point with independent-particle optics (15 atoms, 144 k-points, 184 bands, k·p interpolation between the k-points): 33 s on 16 vCPUs (Intel Xeon)."]}}